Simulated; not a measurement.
{"formula": "Mn6Co5Ni", "space_group": "Immm", "property": "magnetocrystalline anisotropy and orbital moments", "method": {"name": "r²SCAN with spin–orbit coupling, in the projected form, by second variation, summed by tetrahedra, without the spins' canting", "program": "dft", "known_error": "On 20 ferromagnetic metals in our tests, given their measured structures and orders, it had the measured easy direction for 16 and the anisotropy constant within a factor of two for 10, but another order can reverse its sign. r²SCAN has no unique form for spins that can tilt. On 60 random magnets with small cells, in the DFT code but with smearing, older PAW data and coarser k-meshes, the spin–orbit part in its multicollinear form, which we trust less, differed from the projected form's by a median of 21%, and had the other sign for 6."}, "notes": ["These values belong to the calculated collinear order, which may well not be the real one, and another order would have others.", "The anisotropy is for 0 K, and includes the dipolar energy. We haven't tested the orbital moments against measurements.", "An element's sites are numbered as they come in the structure.", "The remaining notes are on the crystal's structure and ground state.", "r²SCAN puts the magnetic metals Cr, Fe and Co too low in energy beside many of their compounds, so one that has been made can seem unstable, most of all where that element is among its competing phases.", "r²SCAN can give a metal moments that are too large, or that the real one lacks, and can choose the wrong order.", "r²SCAN's large moments on Mn made several metals' volumes over 5% too large in our tests."], "caution": "Some of these results are doubtful; see the notes after them.", "structure": {"cell": {"a": 4.037, "b": 5.711, "c": 12.104}, "sites": [["Mn", "4g", 0, 0.2462, 0], ["Mn", "8l", 0, 0.2519, 0.3319], ["Co", "2b", 0, 0.5, 0.5], ["Co", "4i", 0, 0, 0.1666], ["Co", "4j", 0.5, 0, 0.3351], ["Ni", "2c", 0.5, 0.5, 0]], "relaxed_in": "r²SCAN", "starting_structure": "a calculated one from the Alexandria database"}, "values": {"anisotropy_constant_MJ_per_m3": 0.03, "anisotropy_energy_meV_per_magnetic_atom": 0.0022, "easy_axis": "c", "hard_axis": "b", "direction_is_clear_of_the_k_point_error": false, "spin_magnetisation_T": 2.1, "orbital_moments_μB": {"spins along c": {"Mn1": 0.013, "Mn2": 0.013, "Co1": 0.03, "Co2": 0.025, "Co3": 0.028, "Ni": 0.044}, "spins along a": {"Mn1": 0.013, "Mn2": 0.013, "Co1": 0.029, "Co2": 0.025, "Co3": 0.027, "Ni": 0.043}}}, "ground_state": {"method": "r²SCAN", "program": "dft", "energy_above_hull_meV_per_atom": 55, "magnetic_order": "ferromagnetic"}, "notes_on_the_results": {"notes": ["Spin–orbit coupling is added to the collinear state by second variation. In r²SCAN the spin moments within atomic spheres are Mn1 3.17, Mn2 3.16, Co1 1.28, Co2 1.15, Co3 1.22, Ni 0.90 μB. The magnetic atoms are taken to be those of Mn1, Mn2, Co1, Co2, Co3 and Ni.", "The easiest direction comes out as c. Spins along a cost 0.0022 meV per magnetic atom more, and along b, the hardest, 0.0049. The barrier between the first two is K = 0.0298 MJ/m³, to within about 0.0258 from the k-points and how they are summed. K is too near its error, so which direction is easier isn't settled.", "In meV per magnetic atom, the energy along a less that along c is made of −0.0008 from spin–orbit coupling in second variation with smearing, +0.0029 from removing the smearing and +0.0000 from the dipolar fields between the atoms (without a sample's shape). Half the change in each element's spin–orbit energy is Mn −0.0001, Co −0.0007, Ni +0.0001. That splits what two elements cause together equally between them, and would add up to the first part if second order were exact. The shares leave out what removing the smearing adds, so they are at best a rough guide to which element causes the anisotropy.", "Orbital moments are means over a site's atoms, projected on orthogonalised (Löwdin) atomic orbitals, in second variation, and positive where parallel to the atom's spin.", "The anisotropy field 2|K|/M would be 0.0356 T and the hardness 0.09, but no field, magnetic hardness or energy product is given as a value, since K's sign isn't settled.", "The dipolar part is summed over the spin density of the run without spin–orbit coupling. It leaves out each atom's field on itself, taking an atom to be all the points that lie nearest to it.", "In its projected form, r²SCAN sees the spin density only along the direction that is being tested, so a tilt of the spins away from that direction has no exchange field. Symmetry lets the spins cant when they lie along some of these directions. The projected form leaves out the energy of that canting, which can exceed the whole anisotropy, and reverse its sign.", "The finest k-mesh has 1,944 points. The directions' energies are summed on it by tetrahedra, which have no smearing but converge more slowly with the k-mesh. The density, the spin and orbital moments and the elements' shares have a Gaussian smearing of 0.1 eV. The PAW data and the cutoff, of 561 eV, are the defaults of the DFT code."]}, "run_times": {"this_property": ["r²SCAN single point (12 atoms, 243 k-points, spin-polarised): 38 s on 4 vCPUs (Intel Xeon).", "NumPy and SciPy, dipolar sum over the spin density: 8 s on 4 vCPUs (Intel Xeon).", "r²SCAN single point with force-theorem magnetic anisotropy, continued from the converged state (12 atoms, 243 k-points, 1,944-point k-mesh for the non-self-consistent bands, spin-polarised): 8.0 min on 4 vCPUs (Intel Xeon).", "Together these used 35 vCPU-minutes."]}}